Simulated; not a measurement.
{"formula": "PaUO5", "space_group": "C2/c", "property": "band gap", "method": {"name": "HSE06, without phonons or spin–orbit coupling", "program": "dft", "known_error": "We have no test on such magnets, and in our tests on four magnetic dioxides of actinides HSE06 missed the measured gap by 0.3 eV on average."}, "notes": ["Whether the gap is direct is judged in the zone of the magnetic cell, which is twice as large as the crystal's primitive cell and folds its bands.", "Spin–orbit coupling, which is left out, splits a partly filled f shell, and may change this gap markedly.", "The remaining notes are on the crystal's structure and ground state.", "Few compounds of Pa have been made, so a missing competing phase is likelier than usual.", "A partly filled 5f shell has several states in r²SCAN, and a calculation can end in one that is up to 0.1 eV per atom above the lowest, with another gap and another ranking of the magnetic orders.", "The ground state's moments on uranium are the spins alone, without the orbital moments that spin–orbit coupling brings. The real moments on uranium, and their order, may be quite different, or they may vanish.", "r²SCAN puts the filled 5f levels of uranium too high and the empty ones too low, so the real gap may be much wider than r²SCAN's, as it was by 1.5 to 2 eV in our tests of three dioxides.", "r²SCAN can choose the wrong magnetic order, or give one to a crystal that really has none."], "structure": {"cell": {"a": 9.25, "b": 6.777, "c": 7.999, "beta": 115.33}, "sites": [["Pa", "4e", 0, 0.465, 0.25], ["U", "4a", 0, 0, 0], ["O", "4e", 0, 0.1133, 0.25], ["O", "8f", 0.0085, 0.3054, 0.9615], ["O", "8f", 0.2399, 0.4738, 0.3653]], "relaxed_in": "r²SCAN", "starting_structure": "a calculated one from the Alexandria database"}, "values": {"band_gap_eV": 3.55, "gap_type": "direct", "least_direct_gap_eV": 3.55, "band_gap_with_spin_orbit_eV": null}, "ground_state": {"method": "r²SCAN", "program": "dft", "energy_above_hull_meV_per_atom": 11, "band_gap_eV": 1.37, "band_gap_with_spin_orbit_eV": 1.08, "magnetic_order": "antiferromagnetic"}, "notes_on_the_results": {"notes": ["HSE06 with spin–orbit coupling isn't set up here for magnets. The change that the coupling makes in r²SCAN would leave a gap of 3.26 eV, but what it does to this partly filled shell there needn't hold in HSE06."]}, "run_times": {"this_property": ["HSE06 single point with band energies, 2 runs (28 atoms, 18 k-points, bands at 10 k-points, spin-polarised): 23 to 32 min each on 16 vCPUs (Intel Xeon).", "PBEsol+U single point, 2 runs (28 atoms, 8 k-points, spin-polarised): 63 s to 1.7 min each on 4 vCPUs (Intel Xeon).", "PBEsol+U search for the lowest filling of the orbitals (28 atoms, 8 k-points, spin-polarised, light settings): 6.8 min on 4 vCPUs (Intel Xeon).", "Together these used 15 vCPU-hours."]}}